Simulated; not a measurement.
{"formula": "Ca3Rh", "space_group": "P6_3/m", "property": "optical response and colour of a metal", "method": {"name": "r²SCAN", "program": "dft", "known_error": "In our tests on 21 metals, its reflectance near 633 nm missed the measured one by 4 percentage points in the median, but by 19 to 28 in copper, TiN and AuAl₂, and in an earlier test by 38 in VN."}, "notes": ["The spectrum is that of independent particles, without local fields or spin–orbit coupling. The free electrons' damping isn't calculated, but taken as 0.1 eV. The transitions between bands are smeared by 0.1 eV, and their lifetimes, which would smooth peaks and dips, are left out.", "A reflectance is a flat surface's at normal incidence, and the colour is that of its mirror reflection in daylight. They and ε are means over polarisations. The film is free-standing and has that mean ε, and the sunlight is AM1.5G. The sphere is far smaller than the wavelength, and a value for a range is a mean over photon energy.", "The lowest plasmon is taken as the first energy at which ε₁ rises through zero with an ε₂ under 2, or under 5 if that zero is sharp. The strongest peak of energy loss can lie far higher. Over 8 eV ε₁ often grazes zero, so the plasmon can be many eV wide, and another zero could have counted. Its energy hasn't been tested against measurement."], "caution": "The crystal's structure or ground state is in some doubt; see the notes after the results.", "values": {"unscreened_plasma_energy_of_free_electrons_eV": 2.41, "polarisation_of_plasmon_and_onset": "none, as they are those of the mean ε", "lowest_plasmon_eV": 8.59, "interband_onset_eV": null, "reflectance_percent": {"450 nm": 49, "550 nm": 48, "633 nm": 51, "650 nm": 52}, "permittivity_at_633_nm": {"ε1": -3.5, "ε2": 9.8}, "interband_ε2": {"0.5 eV": 56, "0.75 eV": 59, "1 eV": 35, "1.25 eV": 20, "1.5 eV": 16, "2 eV": 9.7, "3 eV": 5.8, "5 eV": 2.5}, "plasmonic_quality_−ε1/ε2_at_633_nm": 0.36, "colour_CIELAB": {"L*": 75, "a*": 1, "b*": 1, "C*": 1}, "sunlight_absorbed_by_an_opaque_piece_percent": 42, "daylight_through_a_10_nm_film_percent": 41, "width_of_hyperbolic_range_eV": 0.0, "absorption_of_a_small_sphere_in_water_um2_per_um3": {"400 to 700 nm": 32, "700 to 1350 nm": 7.5}, "mean_interband_ε2_from_800_to_2500_nm": 36}, "structure": {"cell": {"a": 7.902, "c": 4.447}, "sites": [["Ca", "6h", 0.3945, 0.091, 0.25], ["Rh", "2c", "1/3", "2/3", 0.25]], "relaxed_in": "r²SCAN", "starting_structure": "a calculated one from the Open Quantum Materials Database"}, "ground_state": {"method": "r²SCAN", "program": "dft", "energy_above_hull_meV_per_atom": 26, "magnetic_order": "none"}, "notes_on_the_results": {"notes": ["The free electrons' plasma energy is 2.41 eV (2.4 across c and 2.5 along c). The mean ε₁ first rises through zero at 0.32 eV, but with an ε₂ of 64 that is too damped to count as a plasmon. The lowest zero that is sharp, or has little loss, is the plasmon at 8.59 eV.", "Up to 8 eV, the mean ε₂ of the transitions between bands has a local peak of 60 at 0.6 eV. It is already over 1 at 0.3 eV, the lowest energy that is looked at, so no onset is given. A clear window, in which it stays under 1 just above the plasmon, is looked for only where the plasmon lies under 5 eV.", "At 633 nm, depending on the polarisation, it reflects 49% across c and 55% along c, a contrast of 6 points.", "Between 0.5 and 5 eV, a small sphere of it in water absorbs with its most prominent peak at 4.62 eV, where its cross-section for each volume is 160 μm² per μm³ and ε is −2.8 + 2.6i for the polarisation that absorbs most. The sphere's plasmon needs ε₁ near −3.5 and a small ε₂.", "From 0.69 eV to 1.27 eV, ε₁ is negative for one polarisation and positive for another. But to count as hyperbolic it has to be larger in size than ε₂ in both, and no such range is 0.05 eV wide. Within that stretch it comes nearest at 0.77 eV, where ε is −19 + 68i across c and 9.7 + 39i along c.", "The remaining notes are on the crystal's structure and ground state.", "The crystal lies 26 meV per atom above another structure of this formula, one built by analogy with a form of Eu₃Rh, in space group Pnma."]}, "run_times": {"this_property": ["r²SCAN single point with independent-particle optics (8 atoms, 360 k-points, 155 bands, k·p interpolation between the k-points): 2.0 min on 4 vCPUs (Intel Xeon)."]}}